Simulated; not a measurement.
{"formula": "CsGeCl3", "space_group": "R3m", "property": "the gap in a hybrid made for molecules, with unscreened exchange at long range", "method": {"name": "a long-range corrected hybrid, starting from the crystal as relaxed in r²SCAN+rVV10", "program": "dft", "settings": {"hybrid": "CAM-B3LYP"}, "run_in": "CAM-B3LYP", "as_run": ["The DFT code calculated the crystal as relaxed in r²SCAN+rVV10, with no atom moved, in CAM-B3LYP, which has 19% exact exchange at short range and 65% at long range, with parameters fitted to molecules."], "in_general": "CAM-B3LYP (Yanai et al., 2004) and LC-ωPBE (Vydrov and Scuseria, 2006) lack a crystal's screening. Spin–orbit coupling and zero-point motion are left out. Allowing for those, in our tests CAM-B3LYP's gaps were 1 to 3 eV too wide in semiconductors and main-group oxides, and LC-ωPBE's 4 to 5, reaching 5 and 7 with partly filled d shells. CAM-B3LYP was within about 1 eV in alkali halides and alkaline-earth fluorides. The DFT code gives the levels and the moments. Our own scripts find the band edges, taking levels between the k-mesh's points from a like hybrid of shorter range."}, "notes": ["The DFT code calculated the crystal as relaxed in r²SCAN+rVV10, with no atom moved, in CAM-B3LYP, which has 19% exact exchange at short range and 65% at long range, with parameters fitted to molecules."], "structure": {"cell": {"a": 7.573, "c": 9.294}, "sites": [["Cs", "3a", 0, 0, 0], ["Ge", "3a", 0, 0, 0.4859], ["Cl", "9b", 0.1534, 0.8466, 0.3485]], "relaxed_in": "r²SCAN+rVV10", "starting_structure": "a calculated one from the Materials Project"}, "values": {"band_gap_by_CAM-B3LYP_in_eV": 5.14}, "notes_on_the_results": {"notes": ["Band gap (CAM-B3LYP): 5.14 eV, direct, at the zone-boundary point k = (0, 0, 1.5). r²SCAN+rVV10's own gap is 1.99 eV, and direct. Here k is in the reciprocal axes of the conventional cell."]}, "run_times": {"this_calculation": ["CAM-B3LYP single point (5 atoms, 54 k-points): 27 s on 16 vCPUs (Intel Xeon).", "The DFT code, double-range-separated hybrid single point with band energies (5 atoms, 54 k-points, bands at 1 k-point): 32 s on 16 vCPUs (Intel Xeon).", "Together these used 16 vCPU-minutes."]}}